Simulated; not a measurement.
{"formula": "CaNi9Si2", "space_group": "I4_1/amd", "property": "relaxed structure and formation energy", "method": {"name": "r²SCAN", "program": "dft", "known_error": "On alloys and other crystals with few anions or none in our tests, it missed measured formation enthalpies by 0.05 eV per atom and volumes by 1.5% on average. Its competing phases and elements may have used any of our builds. Put on one zero, their energies agreed within 0.13 meV per atom in nine of ten, but about one magnetic run in fifty ended in another state."}, "notes": ["A learned potential took the relaxation's first steps, and DFT finished it. No distortion of lower symmetry was looked for, except any that an order of spins or orbitals brings, so the crystal may be unstable against one.", "The hull is built from a list of measured and predicted phases of these elements, in the same method. Most of those were relaxed by a learned potential and then loosely by DFT, which in a few left the potential's cell as it was.", "In our tests the cohesive energies of 22 transition metals missed by 0.4 eV per atom on average, and a compound carries its elements' errors in proportion.", "The states at the Fermi level are averaged over about 0.1 eV.", "A label such as Ni1 counts that element's sites, in the structure's order.", "The formation energy is relative to fcc Ca, ferromagnetic fcc Ni and diamond Si.", "Our list of phases has no other structure of this formula, so none was compared."], "structure": {"origin_choice": 2, "cell": {"a": 9.682, "c": 6.128}, "sites": [["Ca", "4a", 0, 0.75, 0.125], ["Ni", "4b", 0, 0.25, 0.375], ["Ni", "32i", 0.1245, 0.0469, 0.1866], ["Si", "8d", 0, 0, 0.5]], "relaxed_in": "r²SCAN", "before_relaxation": {"source": "a calculated one from the Open Quantum Materials Database", "space_group": "I4_1/amd", "origin_choice": 2, "cell": {"a": 9.754, "c": 6.178}, "sites": [["Ca", "4a", 0, 0.75, 0.125], ["Ni", "4b", 0, 0.25, 0.375], ["Ni", "32i", 0.124, 0.0472, 0.1858], ["Si", "8d", 0, 0, 0.5]]}}, "values": {"formation_energy_eV_per_atom": -0.355, "energy_above_hull_meV_per_atom": 0, "cohesive_energy_eV_per_atom": 4.8, "band_gap_eV": 0.0, "states_at_fermi_level_per_eV_per_atom": 0.86, "unenhanced_sommerfeld_coefficient_mJ_per_K2_per_mol_of_atoms": 2.03, "density_g_per_cm3": 7.22, "volume_Å3_per_atom": 11.97, "magnetic_order": "none", "dimensions_of_bonding": 3, "is_polar": false, "nearest_neighbours_Å": {"Ni–Si": 2.31, "Ca–Ni": 2.99}, "neighbours": {"Ca": "18 Ni (8 at 2.99, 2 at 3.06 and 8 at 3.14 Å) and 4 Si at 3.34 Å", "Ni1": "4 Si at 2.54 Å, 8 Ni at 2.58 Å and 2 Ca at 3.06 Å", "Ni2": "2 Si at 2.31 and 2.34 Å, 8 Ni at 2.39 to 2.58 Å and 2 Ca at 2.99 and 3.14 Å", "Si": "10 Ni (4 at 2.31, 4 at 2.34 and 2 at 2.54 Å) and 2 Ca at 3.34 Å"}, "shortest_distances_of_other_pairs_Å": {"Si–Si": 3.75}, "lowest_mixture_of_other_formulas": [{"formula": "CaNi4Si", "space_group": "Cmmm", "share_of_atoms": 0.5, "formation_energy_eV_per_atom": -0.399, "structure_is_from": "our own calculations"}, {"formula": "Ni3Si", "space_group": "Pm-3m", "share_of_atoms": 0.333, "formation_energy_eV_per_atom": -0.437, "structure_is_from": "the Materials Project"}, {"formula": "Ni", "share_of_atoms": 0.167}], "energy_above_that_mixture_meV_per_atom": -10}, "notes_on_the_results": {"notes": ["The relaxed crystal is itself among the listed phases, one from OQMD.", "No lower state came from starting with parallel or opposed spins."]}, "run_times": {"relaxation_and_ground_state": ["The learned potential PET-OMat, first guess at the structure, which DFT may not use (24 atoms): 9 s on 4 vCPUs (Intel Xeon).", "r²SCAN single point, 3 runs (24 atoms): from 27 s (108 k-points, light settings) to 35 s (160 k-points, light settings) on 4 vCPUs, summing to 93 s.", "r²SCAN single point, 19 runs: from 11 s (24 atoms, 108 k-points, spin-polarised, light settings) to 2.5 min (48 atoms, 80 k-points, spin-polarised, light settings) on 16 vCPUs, summing to 10 min.", "r²SCAN relaxation (24 atoms, 160 k-points, 8 steps): 22 s on 16 vCPUs (Intel Xeon).", "r²SCAN single point with band energies (24 atoms, 160 k-points, bands at 84 k-points): 23 s on 16 vCPUs (AMD EPYC).", "Together these used 3.1 vCPU-hours."]}}